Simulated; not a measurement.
{"formula": "Mg4Sb2O", "space_group": "I4/mmm", "property": "relaxed structure and formation energy", "method": {"name": "r²SCAN", "program": "dft", "known_error": "On compounds other than oxides and halides in our tests, it missed measured formation enthalpies by 0.06 eV per atom and volumes by 1.6% on average. Its competing phases and elements may have used any of our builds. Put on one zero, their energies agreed within 0.13 meV per atom in nine of ten, but about one magnetic run in fifty ended in another state."}, "notes": ["A learned potential took the relaxation's first steps, and DFT finished it. No distortion of lower symmetry was looked for, except any that an order of spins or orbitals brings, so the crystal may be unstable against one.", "The values with spin–orbit coupling rest on a further run, with no atom moved. All the others leave it out.", "The hull is built from a list of measured and predicted phases of these elements, in the same method. Most of those were relaxed by a learned potential and then loosely by DFT, which in a few left the potential's cell as it was.", "A label such as Mg1 counts that element's sites, in the structure's order.", "The formation energy is relative to hcp Mg, rhombohedral Sb and O₂ molecules.", "Our list of phases has no other structure of this formula, so none was compared."], "caution": "Some of these results are doubtful; see the notes after them.", "values": {"formation_energy_eV_per_atom": -1.117, "energy_above_hull_meV_per_atom": 102, "cohesive_energy_eV_per_atom": 3.23, "band_gap_eV": 0.61, "gap_is_direct": false, "least_direct_gap_eV": 1.3, "density_g_per_cm3": 4.4, "volume_Å3_per_atom": 19.21, "magnetic_order": "none", "formation_energy_with_spin_orbit_eV_per_atom": -1.116, "band_gap_with_spin_orbit_eV": 0.6, "least_direct_gap_with_spin_orbit_eV": 1.12, "dimensions_of_bonding": 3, "is_polar": false, "nearest_neighbours_Å": {"Mg–O": 2.16, "Mg–Sb": 2.89}, "neighbours": {"Mg1": "2 O at 2.16 Å (180° apart) and 4 Sb at 3.00 Å", "Mg2": "1 O at 2.25 Å and 5 Sb (1 at 2.89 and 4 at 3.06 Å)", "Sb": "9 Mg (1 at 2.89, 4 at 3.00 and 4 at 3.06 Å)", "O": "6 Mg (4 at 2.16 and 2 at 2.25 Å) [OMg₆ octahedron]"}, "shortest_distances_of_other_pairs_Å": {"Mg–Mg": 3.05}, "lowest_mixture_of_other_formulas": [{"formula": "Mg3Sb2", "space_group": "Ia-3", "share_of_atoms": 0.714, "formation_energy_eV_per_atom": -0.517, "structure_is_from": "the Materials Project"}, {"formula": "MgO", "space_group": "Fm-3m", "share_of_atoms": 0.286, "formation_energy_eV_per_atom": -2.973, "structure_is_from": "the Materials Project"}], "energy_above_that_mixture_meV_per_atom": 102}, "structure": {"cell": {"a": 4.317, "c": 14.433}, "sites": [["Mg", "4c", 0, 0.5, 0], ["Mg", "4e", 0, 0, 0.1559], ["Sb", "4e", 0, 0, 0.356], ["O", "2a", 0, 0, 0]], "relaxed_in": "r²SCAN", "before_relaxation": {"source": "a calculated one from the Alexandria database", "space_group": "I4/mmm", "cell": {"a": 4.367, "c": 14.487}, "sites": [["Mg", "4c", 0, 0.5, 0], ["Mg", "4e", 0, 0, 0.1552], ["Sb", "4e", 0, 0, 0.3553], ["O", "2a", 0, 0, 0]]}}, "notes_on_the_results": {"notes": ["With a gap as narrow as this crystal's, r²SCAN can put the wrong valley lowest, as it does in Ge.", "The Mg₃Sb₂ in the mixture lies 21 meV per atom below its usual form, which is in space group P-3m1 (COD 1539534).", "The relaxed crystal is itself among the listed phases, one built by analogy with a form of Ca₄Sb₂O.", "No moments survive from a start with parallel spins.", "The band gap is indirect, from a point near k = (0.18, 0.18, 0) to the zone-boundary point k = (0.5, 0.5, 0). The least direct gap lies at the zone-boundary point k = (0, 0, 1). Here k is in the reciprocal axes of the conventional cell.", "Without spin–orbit coupling, a narrow gap in r²SCAN of a compound of Sb, Te, Hg or Tl can be too wide as well as too narrow."]}, "run_times": {"relaxation_and_ground_state": ["The learned potential PET-MAD, first guess at the structure, which DFT may not use (7 atoms): 11 s on 4 vCPUs (AMD EPYC).", "r²SCAN single point, 3 runs (7 atoms): from 7 s (64 k-points, spin-polarised) to 7 s (100 k-points) on 4 vCPUs (AMD EPYC), summing to 21 s.", "r²SCAN relaxation (7 atoms, 147 k-points, 5 steps): 11 s on 4 vCPUs (AMD EPYC).", "r²SCAN single point with band energies, 3 runs (7 atoms, 147 k-points): from 7 s (bands at 31 k-points) to 11 s (bands at 112 k-points) on 4 vCPUs (AMD EPYC), summing to 25 s.", "r²SCAN+SOC single point with band energies (7 atoms, 100 k-points, bands at 10 k-points): 13 s on 4 vCPUs (AMD EPYC).", "Together these used 5.4 vCPU-minutes."]}}